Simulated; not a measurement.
{"formula": "Sc4Co7Ge6", "space_group": "Im-3m", "property": "thermal expansion", "method": {"name": "the quasi-harmonic approximation to first order (Grüneisen's relation), by finite displacements in r²SCAN", "program": "The DFT code for the forces and stresses, with our own scripts for the phonons and their sums", "known_error": "In our test of r²SCAN on 24 metals, mostly elements, the mean coefficient near 300 K was typically 10% from the measured one, and nine in ten were within 27%."}, "notes": ["The phonons are frozen waves at one special wavevector, in a supercell of 34 atoms, with the crystal pulled and pushed by up to 0.8%.", "The modes and the stiffness are kept as at 0 K, so above 300 K a real crystal's coefficient usually rises further than these do.", "The full quasi-harmonic approximation, which lets the crystal soften as it swells, is no surer than the first order. Here the full approximation takes each frequency as a straight line in the strain. In our test on seven cubic crystals, a fifth to a third of its rise over the first-order value came from that simplification.", "In our test, a finer set of wavevectors typically moved the Grüneisen parameter of a group of modes by under 0.1, but by up to 0.4, and its mean frequency by up to 6%.", "The listed modes are at the volume of 0 K, and their Grüneisen parameters are for pressure from all sides. A single mode's is less sure than a group's, above all at a low frequency.", "Left out are defects, melting and other changes of phase, and any anharmonicity beyond the modes' shift with strain.", "The spins are held in their order of 0 K at every temperature, so the change of volume as that order is lost, as in Invar, is left out too, as is their heat capacity.", "In our test of r²SCAN on magnetic metals, the mean coefficient was 1% too high for Fe, 18% too high for Co, 19% too low for Ni (against values from memory), and 2.4 times the measured one for Cr, which is near its Néel point.", "A mean coefficient is over the directions, and at one temperature unless a range is named. The bulk moduli are Reuss's bound. Those at 0 and 300 K are the static lattice's at those temperatures' volumes, so they have only the softening that comes from swelling. The modes are grouped by frequency, and their Grüneisen parameters are weighted by heat capacity. Those, the thermal pressures and any compliances are at the volume of 0 K with zero-point motion, and the mean coefficient is the thermal pressure over three times the modulus there.", "The remaining notes are on the crystal's structure and ground state.", "r²SCAN can give a metal moments that are too large, or that the real one lacks, and can choose the wrong order."], "caution": "The crystal's structure or ground state is in some doubt; see the notes after the results.", "values": {"mean_linear_expansion_at_300_K_1e-6_per_K": 11.5, "mean_linear_expansion_by_temperature_1e-6_per_K": {"100 K": 6.4, "200 K": 10.3, "300 K": 11.5, "400 K": 12.0, "500 K": 12.2, "700 K": 12.5, "1000 K": 12.7, "1300 K": 12.9}, "mean_linear_expansion_from_300_to_1000_K_1e-6_per_K": 12.3, "fully_quasi_harmonic_expansion_at_300_K_1e-6_per_K": 12.2, "electrons_part_of_expansion_1e-6_per_K": 0.1, "mean_gruneisen_parameter_at_300_K": 1.72, "mean_frequency_by_third_of_the_modes_cm-1": {"lowest": 137, "middle": 202, "highest": 270}, "gruneisen_parameter_by_third_of_the_modes": {"lowest": 1.6, "middle": 1.9, "highest": 1.8}, "part_of_mean_expansion_by_third_of_the_modes_1e-6_per_K": {"lowest": 3.6, "middle": 4.1, "highest": 3.7}, "thermal_pressure_at_300_K_MPa_per_K": 4.7, "zero_point_swelling_percent_of_volume": 0.54, "volume_at_300_K_Å3_per_atom": 14.16, "density_at_300_K_g_per_cm3": 7.09, "static_bulk_modulus_GPa": 140, "bulk_modulus_at_0_K_GPa": 137, "bulk_modulus_at_300_K_GPa": 132, "heat_capacity_at_constant_pressure_at_300_K_J_per_K_mol_atoms": 23.6, "specific_heat_at_300_K_J_per_g_K": 0.39, "electrons_part_of_heat_capacity_J_per_K_mol_atoms": 0.2, "calculated_wavevectors": [{"at": "H", "modes_as_cm-1_and_gruneisen_parameter": [[101, 1.7], [101, 1.7], [103, 2.0], [105, 1.6], [106, 1.8], [106, 1.8], [134, 1.6], [137, 1.5], [137, 1.5], [149, 1.2], [150, 1.0], [150, 1.0], [157, 1.6], [168, 1.6], [168, 1.6], [176, 1.35], [180, 1.99], [181, 2.66], [183, 1.39], [183, 1.39], [185, 2.33], [185, 2.33], [186, 1.75], [186, 1.34], [187, 1.75], [195, 1.68], [195, 1.68], [205, 1.96], [217, 1.86], [217, 1.86], [226, 2.18], [231, 1.78], [231, 1.78], [232, 1.74], [241, 1.85], [242, 2.02], [246, 1.82], [246, 1.79], [246, 1.79], [270, 1.61], [270, 1.61], [272, 1.58], [274, 1.62], [274, 1.87], [280, 1.88], [281, 1.82], [281, 1.82], [286, 1.77], [289, 1.71], [289, 1.71], [308, 1.72]]}]}, "structure": {"cell": {"a": 7.806}, "sites": [["Sc", "8c", 0.25, 0.25, 0.25], ["Co", "2a", 0, 0, 0], ["Co", "12d", 0.25, 0, 0.5], ["Ge", "12e", 0.3155, 0, 0]], "relaxed_in": "r²SCAN", "starting_structure": "a calculated one from the Materials Project"}, "ground_state": {"method": "r²SCAN", "program": "dft", "energy_above_hull_meV_per_atom": 0, "magnetic_order": "antiferromagnetic"}, "notes_on_the_results": {"notes": ["The wavevectors were chosen by the learned potential PET-OMat, which gives 10.6 × 10⁻⁶/K for the mean coefficient at 300 K, on a structure that the potential relaxed and DFT didn't. In our tests such a set typically missed a denser one's mean coefficient by 1%, and one time in ten by 4%.", "No mode at these wavevectors has a negative Grüneisen parameter.", "In DFT the crystal has no imaginary mode at the wavevectors that were calculated for these numbers, near the volume that zero-point motion gives it. The electrons are smeared by 0.25 eV, which can hide an instability that comes from states near the Fermi level. The crystal is stable throughout the zone in the learned potential PET-OMat, on a structure that the potential relaxed and DFT didn't.", "A separate calculation of its harmonic spectrum, by frozen waves, found no imaginary mode at its own wavevectors.", "The remaining notes are on the crystal's structure and ground state.", "A non-collinear magnetic order, of which none was calculated, is likely to be lower.", "In its magnetic order, a distortion strains the crystal by up to 0.2%, which is averaged out in the structure that is given."]}, "run_times": {"this_property": ["The learned potential PET-OMat, relaxation, and quasi-harmonic phonons in supercells (17-atom unit cell): 70 s on 4 vCPUs (AMD EPYC).", "r²SCAN single point, 26 runs (34 atoms, spin-polarised): from 27 s (5×5×5 k-mesh) to 4.9 min (54 k-points) on 16 vCPUs, summing to 46 min.", "Together these used 12 vCPU-hours."]}}